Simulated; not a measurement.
{"formula": "Sc3NiAg", "space_group": "Fmmm", "property": "plasma frequency and Fermi velocity", "method": {"name": "r²SCAN", "program": "The DFT code and BoltzTraP2 26.3.1", "known_error": "In our tests on 28 metals, its plasma frequencies missed the measured ones by 13% in the median and were mostly too high, most of all in the magnets Fe and FeSn, at 1.7 and 2.6 times the measured."}, "notes": ["BoltzTraP2 interpolated the bands from 485 irreducible k-points. The sums over the Fermi surface are at 300 K, without spin–orbit coupling. The plasma frequency is Drude's, unscreened. All electrons are taken to have one mean free path λ, which isn't calculated. Correlations that make electrons heavier are left out."], "structure": {"cell": {"a": 5.928, "b": 8.872, "c": 14.917}, "sites": [["Sc", "8i", 0, 0, 0.1994], ["Sc", "16m", 0, 0.1902, 0.392], ["Ni", "8f", 0.25, 0.25, 0.25], ["Ag", "8g", 0.219, 0, 0]], "relaxed_in": "r²SCAN", "starting_structure": "a calculated one from the Alexandria database"}, "values": {"plasma_frequency_eV": 2.89, "rms_fermi_velocity_1e5_m_per_s": 2.74, "resistivity_times_mean_free_path_1e-16_ohm_m2": 18.0, "lowest_plasma_frequency_eV": 2.21, "highest_plasma_frequency_eV": 3.84, "resistivity_times_mean_free_path_along_best_axis_1e-16_ohm_m2": 11.7, "resistivity_times_mean_free_path_along_worst_axis_1e-16_ohm_m2": 26.2}, "ground_state": {"method": "r²SCAN", "program": "dft", "energy_above_hull_meV_per_atom": 87, "magnetic_order": "none"}, "notes_on_the_results": {"notes": ["The plasma frequency is 3.84 eV along a, 2.32 along b and 2.21 along c, with a root mean square of 2.89. On their own k-mesh, these sums have 0.83 states per eV and atom at the Fermi level.", "The resistivity times λ is 11.7 × 10⁻¹⁶ Ω m² along a, 23.3 along b and 26.2 along c, with a harmonic mean of 18.0."]}, "run_times": {"this_property": ["r²SCAN single point with band energies, 5 runs (10 atoms, 240 k-points): from 6 s (bands at 77 k-points) to 17 s (bands at 485 k-points) on 16 vCPUs, summing to 68 s.", "BoltzTraP2, band interpolation and Boltzmann transport, 3 runs (10 atoms, 8 bands): from 4 s (77 irreducible k-points) to 6 s (485 irreducible k-points) on 4 vCPUs (AMD EPYC), summing to 14 s.", "Together these used 19 vCPU-minutes."]}}